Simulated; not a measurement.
{"material": "Tl(0001) on WB(112) (α-MoB structure)", "family": "metal films on borides", "design": {"metal": "Tl(0001)", "substrate": "WB(112)"}, "interface": "Tl(0001) on WB(112) (α-MoB structure)", "metal_structure": "hcp", "model": "A clean film on a clean face, at 0 K. It is strained to a common cell with at least six of its atoms to a layer, and never to a smaller one or a multiple of that, even where the two lattices match, so it usually meets the face at many different sites. The work of adhesion is the work to part them, or twice the metal's surface energy if that is less. The contact angle follows from it by the Young–Dupré equation.", "method": "r²SCAN+rVV10 with PAW at 450 eV, in the DFT code. The learned potential PET-MAD searched for the face's reconstruction and the film's placing, and DFT relaxed the lowest that it found, with the ceramic's lower half held and the film's outer layers rigid. There is no dipole correction. Each material's crystal and surface energy, and an insulator's band edges, were calculated once beforehand, and aren't among this design's timed runs.", "check_against_measurements": {"summary": "The work of adhesion was compared with published wetting, mostly read at second hand (Samsonov 1973, Passerone 2006 and 2007, and others). Nearly all is of liquid drops, whose works were divided by 0.78, the median ratio of the liquids' measured tensions to the calculated surface energies. On 18 pairs, changes were 1.21 J/m² off, against 1.36 for predicting none. All 18 were calculated to wet fully, though 13 were measured at over 90°, perhaps on oxidised faces. Each value is then twice the metal's surface energy, whatever the substrate. With one disputed pair, Cu on TiB₂, the method is no better than predicting no change. The height is unchecked. Those pairs are all on TiB₂, ZrB₂ and HfB₂, so the other borides are unchecked, as are films of Sb, Bi and compounds.", "properties": {"work of adhesion": {"bar": "missed, with an error in a change of 1.21 J/m² where at most 0.45 was allowed, and 55% of signs right where 80% were needed", "least_change_taken_as_resolved": "1.3 J/m²"}}}, "work_of_adhesion_J_per_m2": 0.94, "work_to_part_J_per_m2": 1.49, "work_to_part_before_sides_relax_J_per_m2": 1.66, "work_to_part_by_PET_MAD_J_per_m2": 1.17, "given_back_as_sides_relax_J_per_m2": {"film": 0.05, "ceramic": 0.11}, "contact_angle_degrees": 0, "metal_surface_energy_J_per_m2": 0.47, "ceramic_surface_energy_mean_of_both_faces_J_per_m2": 2.81, "first_layer_above_highest_ceramic_atom_angstrom": 2.37, "first_layer_to_nearest_ceramic_atom": {"Tl–B": {"least_angstrom": 2.54, "mean_angstrom": 2.88, "film_atoms": 11, "film_atoms_near_the_least": 5, "near_means_within_angstrom": 0.35}, "Tl–W": {"least_angstrom": 2.93, "mean_angstrom": 3.08, "film_atoms": 11, "film_atoms_near_the_least": 11, "near_means_within_angstrom": 0.35}}, "in_the_top_angstrom_of_a_cell_of_the_bare_face": "4 B and 4 W", "area_angstrom2": 115.5, "film_principal_strains": [0.0605, -0.0605], "angle_as_laid_between_film_shortest_in_plane_bond_and_face_shortest_repeat_degrees": 12.4, "k_mesh": [3, 2, 1], "crystals": ["WB is indexed in I41/amd, with a = 3.124 Å, c = 16.869 Å, as DFT relaxed it. It started from the Crystallography Open Database's entry 9008954, which PET-MAD relaxed first."], "structure_relaxed_by_PET_MAD": {"cell_angstrom": [[0.0, 8.719, 0.0], [-13.252, 0.0, 0.0], [0.0, 0.0, 29.181]], "elements": ["B", "B", "B", "B", "B", "B", "W", "W", "W", "W", "W", "W", "W", "W", "W", "W", "W", "W", "B", "B", "B", "B", "B", "B", "B", "B", "B", "B", "B", "B", "W", "W", "W", "W", "W", "W", "W", "W", "W", "W", "W", "W", "B", "B", "B", "B", "B", "B", "B", "B", "B", "B", "B", "B", "W", "W", "W", "W", "W", "W", "W", "W", "W", "W", "W", "W", "B", "B", "B", "B", "B", "B", "B", "B", "B", "B", "B", "B", "W", "W", "W", "W", "W", "W", "W", "W", "W", "W", "W", "W", "B", "B", "B", "B", "B", "B", "Tl", "Tl", "Tl", "Tl", "Tl", "Tl", "Tl", "Tl", "Tl", "Tl", "Tl", "Tl", "Tl", "Tl", "Tl", "Tl", "Tl", "Tl", "Tl", "Tl", "Tl", "Tl", "Tl", "Tl", "Tl", "Tl", "Tl", "Tl", "Tl", "Tl", "Tl", "Tl", "Tl", "Tl", "Tl", "Tl", "Tl", "Tl", "Tl", "Tl", "Tl", "Tl", "Tl", "Tl"], "positions_angstrom": [[-5.533, 6.413, 5.5], [-1.116, 6.413, 5.5], [-9.951, 6.413, 5.5], [-8.822, 2.053, 5.5], [-4.404, 2.053, 5.5], [-13.239, 2.053, 5.5], [-6.631, 2.634, 5.838], [-2.214, 2.634, 5.838], [-11.049, 2.634, 5.838], [-7.725, 6.994, 5.838], [-3.307, 6.994, 5.838], [-12.142, 6.994, 5.838], [-5.537, 0.02, 6.148], [-1.119, 0.02, 6.148], [-9.954, 0.02, 6.148], [-8.819, 4.379, 6.148], [-4.402, 4.379, 6.148], [-13.236, 4.379, 6.148], [-6.582, 5.002, 5.744], [-2.165, 5.002, 5.744], [-11.0, 5.002, 5.744], [-7.773, 0.642, 5.743], [-3.356, 0.642, 5.743], [-12.191, 0.642, 5.743], [-7.744, 5.796, 7.663], [-3.326, 5.796, 7.663], [-12.161, 5.796, 7.663], [-6.613, 1.437, 7.663], [-2.195, 1.437, 7.663], [-11.03, 1.437, 7.663], [-8.81, 2.096, 7.854], [-4.392, 2.096, 7.854], [-13.227, 2.096, 7.854], [-5.547, 6.456, 7.854], [-1.129, 6.456, 7.854], [-9.964, 6.456, 7.854], [-7.73, 8.185, 8.246], [-3.313, 8.185, 8.246], [-12.148, 8.185, 8.246], [-6.626, 3.826, 8.246], [-2.209, 3.826, 8.246], [-11.044, 3.826, 8.246], [-8.835, 4.491, 8.42], [-4.417, 4.491, 8.42], [0.0, 4.491, 8.42], [-5.522, 0.132, 8.42], [-1.104, 0.132, 8.42], [-9.939, 0.132, 8.42], [-5.534, 5.243, 9.818], [-1.12, 5.236, 9.803], [-9.953, 5.238, 9.812], [-8.823, 0.881, 9.82], [-4.404, 0.883, 9.819], [0.017, 0.882, 9.816], [-6.611, 1.558, 9.966], [-2.191, 1.561, 9.971], [-11.028, 1.559, 9.974], [-7.746, 5.921, 9.967], [-3.327, 5.918, 9.968], [-12.163, 5.914, 9.959], [-5.537, 7.642, 10.367], [-1.119, 7.641, 10.366], [-9.959, 7.642, 10.372], [-8.815, 3.281, 10.368], [-4.4, 3.282, 10.366], [-13.234, 3.278, 10.359], [-6.628, 3.962, 10.577], [-2.211, 3.95, 10.572], [-11.044, 3.956, 10.58], [-7.73, 8.316, 10.581], [-3.31, 8.32, 10.586], [-12.148, 8.316, 10.578], [-7.772, 4.711, 12.142], [-3.347, 4.718, 12.223], [-12.191, 4.716, 12.168], [-6.604, 0.349, 12.16], [-2.172, 0.345, 12.115], [-11.002, 0.357, 12.245], [-8.82, 1.032, 12.072], [-4.401, 1.044, 12.072], [-13.224, 1.034, 12.071], [-5.536, 5.394, 12.074], [-1.131, 5.39, 12.044], [-9.96, 5.399, 12.058], [-7.75, 7.099, 12.446], [-3.332, 7.097, 12.439], [-12.166, 7.098, 12.429], [-6.606, 2.744, 12.436], [-2.189, 2.743, 12.446], [-11.027, 2.746, 12.443], [-8.815, 3.359, 12.674], [-4.397, 3.372, 12.664], [-13.231, 3.382, 12.661], [-5.553, 7.731, 12.668], [-1.123, 7.72, 12.679], [-9.964, 7.72, 12.691], [-6.235, 9.71, 14.963], [-4.944, 15.339, 15.13], [-3.707, 12.117, 15.235], [-9.658, 10.616, 15.124], [-8.619, 7.432, 15.29], [-7.294, 13.133, 14.942], [-13.357, 11.336, 15.157], [-12.228, 8.36, 15.097], [-11.069, 13.771, 14.948], [-15.842, 9.078, 14.868], [-14.618, 14.646, 15.045], [-5.418, 12.289, 18.107], [-4.174, 9.156, 18.024], [-2.965, 14.676, 18.095], [-8.993, 13.114, 17.946], [-7.814, 9.927, 18.041], [-6.554, 15.473, 18.125], [-12.58, 13.898, 17.97], [-11.404, 10.711, 18.121], [-10.227, 16.274, 18.097], [-14.997, 11.53, 18.19], [-13.856, 8.341, 18.025], [-6.118, 9.019, 20.922], [-4.913, 14.568, 20.922], [-3.708, 11.397, 20.922], [-9.732, 9.812, 20.922], [-8.528, 6.642, 20.922], [-7.323, 12.19, 20.922], [-13.346, 10.605, 20.922], [-12.142, 7.434, 20.922], [-10.937, 12.982, 20.922], [-15.756, 8.227, 20.922], [-14.551, 13.775, 20.922], [-5.716, 10.869, 23.681], [-4.512, 7.698, 23.681], [-3.307, 13.247, 23.681], [-9.331, 11.662, 23.681], [-8.126, 8.491, 23.681], [-6.921, 14.039, 23.681], [-12.945, 12.454, 23.681], [-11.74, 9.284, 23.681], [-10.535, 14.832, 23.681], [-15.354, 10.076, 23.681], [-14.15, 6.906, 23.681]]}, "structure_relaxed_by_DFT": {"cell_angstrom": [[0.0, 8.719, 0.0], [-13.252, 0.0, 0.0], [0.0, 0.0, 29.181]], "elements": ["B", "B", "B", "B", "B", "B", "W", "W", "W", "W", "W", "W", "W", "W", "W", "W", "W", "W", "B", "B", "B", "B", "B", "B", "B", "B", "B", "B", "B", "B", "W", "W", "W", "W", "W", "W", "W", "W", "W", "W", "W", "W", "B", "B", "B", "B", "B", "B", "B", "B", "B", "B", "B", "B", "W", "W", "W", "W", "W", "W", "W", "W", "W", "W", "W", "W", "B", "B", "B", "B", "B", "B", "B", "B", "B", "B", "B", "B", "W", "W", "W", "W", "W", "W", "W", "W", "W", "W", "W", "W", "B", "B", "B", "B", "B", "B", "Tl", "Tl", "Tl", "Tl", "Tl", "Tl", "Tl", "Tl", "Tl", "Tl", "Tl", "Tl", "Tl", "Tl", "Tl", "Tl", "Tl", "Tl", "Tl", "Tl", "Tl", "Tl", "Tl", "Tl", "Tl", "Tl", "Tl", "Tl", "Tl", "Tl", "Tl", "Tl", "Tl", "Tl", "Tl", "Tl", "Tl", "Tl", "Tl", "Tl", "Tl", "Tl", "Tl", "Tl"], "positions_angstrom": [[-5.533, 6.413, 5.5], [-1.116, 6.413, 5.5], [-9.951, 6.413, 5.5], [-8.822, 2.053, 5.5], [-4.404, 2.053, 5.5], [-13.239, 2.053, 5.5], [-6.631, 2.634, 5.838], [-2.214, 2.634, 5.838], [-11.049, 2.634, 5.838], [-7.725, 6.994, 5.838], [-3.307, 6.994, 5.838], [-12.142, 6.994, 5.838], [-5.537, 0.02, 6.148], [-1.119, 0.02, 6.148], [-9.954, 0.02, 6.148], [-8.819, 4.379, 6.148], [-4.402, 4.379, 6.148], [-13.236, 4.379, 6.148], [-6.582, 5.002, 5.744], [-2.165, 5.002, 5.744], [-11.0, 5.002, 5.744], [-7.773, 0.642, 5.743], [-3.356, 0.642, 5.743], [-12.191, 0.642, 5.743], [-7.744, 5.796, 7.663], [-3.326, 5.796, 7.663], [-12.161, 5.796, 7.663], [-6.613, 1.437, 7.663], [-2.195, 1.437, 7.663], [-11.03, 1.437, 7.663], [-8.81, 2.096, 7.854], [-4.392, 2.096, 7.854], [-13.227, 2.096, 7.854], [-5.547, 6.456, 7.854], [-1.129, 6.456, 7.854], [-9.964, 6.456, 7.854], [-7.73, 8.185, 8.246], [-3.313, 8.185, 8.246], [-12.148, 8.185, 8.246], [-6.626, 3.826, 8.246], [-2.209, 3.826, 8.246], [-11.044, 3.826, 8.246], [-8.835, 4.491, 8.42], [-4.417, 4.491, 8.42], [0.0, 4.491, 8.42], [-5.522, 0.132, 8.42], [-1.104, 0.132, 8.42], [-9.939, 0.132, 8.42], [-5.535, 5.242, 9.814], [-1.119, 5.241, 9.804], [-9.951, 5.24, 9.813], [-8.825, 0.885, 9.82], [-4.402, 0.884, 9.815], [0.018, 0.885, 9.82], [-6.608, 1.558, 9.955], [-2.193, 1.556, 9.962], [-11.031, 1.558, 9.954], [-7.748, 5.916, 9.957], [-3.33, 5.914, 9.958], [-12.166, 5.914, 9.95], [-5.542, 7.638, 10.364], [-1.121, 7.638, 10.355], [-9.962, 7.64, 10.356], [-8.81, 3.276, 10.36], [-4.397, 3.275, 10.357], [-13.234, 3.277, 10.355], [-6.631, 3.944, 10.551], [-2.213, 3.946, 10.554], [-11.051, 3.95, 10.556], [-7.724, 8.311, 10.557], [-3.308, 8.303, 10.553], [-12.144, 8.296, 10.539], [-7.755, 4.698, 12.238], [-3.328, 4.697, 12.216], [-12.171, 4.692, 12.152], [-6.62, 0.325, 12.168], [-2.18, 0.332, 12.171], [-11.017, 0.352, 12.356], [-8.845, 1.008, 12.06], [-4.409, 1.01, 12.05], [-13.235, 0.998, 12.06], [-5.524, 5.358, 12.056], [-1.116, 5.371, 12.045], [-9.943, 5.374, 12.048], [-7.75, 7.08, 12.41], [-3.327, 7.087, 12.411], [-12.15, 7.098, 12.406], [-6.613, 2.728, 12.427], [-2.198, 2.728, 12.415], [-11.028, 2.72, 12.415], [-8.822, 3.332, 12.664], [-4.399, 3.336, 12.666], [-13.239, 3.355, 12.654], [-5.55, 7.69, 12.672], [-1.117, 7.685, 12.665], [-9.953, 7.691, 12.673], [-6.148, 9.558, 14.94], [-4.834, 15.134, 15.031], [-3.603, 11.893, 15.182], [-9.551, 10.469, 15.022], [-8.528, 7.164, 15.23], [-7.063, 12.867, 15.076], [-13.166, 11.097, 14.998], [-12.082, 8.072, 15.192], [-10.957, 13.569, 14.877], [-15.744, 8.894, 14.95], [-14.548, 14.449, 14.957], [-5.508, 11.536, 17.949], [-4.304, 8.438, 17.843], [-3.13, 13.982, 17.899], [-9.134, 12.398, 17.765], [-7.957, 9.253, 17.845], [-6.714, 14.745, 17.948], [-12.753, 13.199, 17.749], [-11.546, 10.017, 17.882], [-10.338, 15.499, 17.922], [-15.083, 10.809, 17.937], [-13.984, 7.6, 17.868], [-6.026, 9.364, 20.636], [-4.822, 14.912, 20.636], [-3.617, 11.742, 20.636], [-9.641, 10.156, 20.636], [-8.436, 6.986, 20.636], [-7.231, 12.534, 20.636], [-13.255, 10.949, 20.636], [-12.05, 7.778, 20.636], [-10.846, 13.327, 20.636], [-15.664, 8.571, 20.636], [-14.46, 14.119, 20.636], [-5.625, 11.213, 23.394], [-4.42, 8.043, 23.394], [-3.215, 13.591, 23.394], [-9.239, 12.006, 23.394], [-8.034, 8.835, 23.394], [-6.83, 14.384, 23.394], [-12.853, 12.798, 23.394], [-11.649, 9.628, 23.394], [-10.444, 15.176, 23.394], [-15.263, 10.42, 23.394], [-14.058, 7.25, 23.394]]}, "work_of_adhesion_is_capped": "The calculated work to part is larger than the metal's own work of cohesion, so the work of adhesion is the latter. The work to part is the interface's, and a margin of under about 0.1 J/m² doesn't settle which would break first.", "run_times": ["search of a film's placings with PET-MAD (140 atoms): 94 s on 16 vCPUs (AMD EPYC).", "r²SCAN+rVV10 relaxation of a slab, 5 runs (44 to 140 atoms): 46 to 751 s each on 16 vCPUs (AMD EPYC)."]}